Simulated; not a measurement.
{"formula": "Sr2NdBiO6", "space_group": "P2_1/c", "property": "large polarons", "method": {"name": "r²SCAN, by Fröhlich's model and Feynman's solution of it, from the band masses, the Born charges and the vibrations at Γ", "program": "our DFT code", "known_error": "In our tests on six simple semiconductors and halides, the electrons' coupling lay within 20% of the value that follows from measurements in five (listed by Devreese, arXiv:cond-mat/0004497) and was half of it in CuCl (whose measured phonon we took from memory), and holes, edges of d or f bands and compounds of Pb, Bi or Po weren't tested; none of those tests used our PAW files with 4f in the core."}, "notes": ["Spin–orbit coupling is left out. Where an edge is made of the levels of Bi, other than s levels, it can change that carrier's mass severalfold, and the other values change with the mass.", "With 4f held in the core, the band edges are those of the other electrons, and the real crystal may have a 4f level between them.", "Masses are in electron masses, at the polar phonons' energy from each band edge, and α is the Fröhlich coupling. The model leaves out short-range forces, which can trap a carrier whatever its α.", "Here k is in the reciprocal vectors of the cell that is given.", "The remaining notes are on the crystal's structure and ground state.", "Nd is calculated as trivalent, with its 4f electrons held in the core, so their moment and levels are left out. Its PAW file is pslibrary's, regenerated with an added f projector that was set by agreement with VASP.", "The gap in r²SCAN is usually too narrow, but the 4f levels that are left out, above all Pr's and Tb's, can really lie inside a wide gap, and make the real one narrower still.", "The ground state's values with spin–orbit coupling are our DFT code's without it, plus the changes that VASP finds in r²SCAN, since our DFT code can't add it with our PAW files that hold 4f electrons in the core."], "caution": "The crystal's structure or ground state is in some doubt; see the notes after the results.", "structure": {"cell": {"a": 5.962, "b": 6.133, "c": 10.38, "beta": 124.77}, "sites": [["Sr", "4e", 0.263, 0.048, 0.7495], ["Nd", "2a", 0, 0, 0], ["Bi", "2d", 0.5, 0, 0.5], ["O", "4e", 0.1618, 0.0416, 0.2649], ["O", "4e", 0.2677, 0.6911, 0.0518], ["O", "4e", 0.3722, 0.217, 0.0583]], "relaxed_in": "r²SCAN", "starting_structure": "a measured one from the Crystallography Open Database"}, "values": {"electron_frohlich_coupling": 2.26, "electron_polaron_binding_meV": 123, "electron_polaron_mass_m_e": 0.85, "hole_frohlich_coupling": null, "hole_polaron_binding_meV": null, "hole_polaron_mass_m_e": null, "mean_longitudinal_polar_phonon_meV": 53}, "ground_state": {"method": "r²SCAN", "program": "our DFT code", "energy_above_hull_meV_per_atom": 0, "magnetic_order_without_4f_moments": "none"}, "notes_on_the_results": {"notes": ["ε∞ is 4.26 and ε₀ is 20.2, and 1/ε∞ − 1/ε₀, as a mean over directions, is 0.184. The longitudinal polar modes that screen most lie between 23 and 77 meV. One mean stands for them only roughly.", "Electrons, at Γ: the conductivity mass is 0.55, and α uses ⟨√m⟩² = 0.55. Summed over the polar modes, α is 2.26, and with a mean phonon of 53 meV the length √(ħ/2mω) is 11.5 Å. The polaron is bound by 123 meV, and its mass is 0.85. Another valley at the zone-boundary point k = (0.5, 0.5, −0.5), 0.13 eV further from the gap, is left out.", "Holes, at the zone-boundary point k = (0, 0.5, 0.5): the conductivity mass is 2.9, and α uses ⟨√m⟩² = 3.3, over 2 bands. Summed over the polar modes, α is 5.52, and with a mean phonon of 53 meV the length √(ħ/2mω) is 4.7 Å. The polaron is bound by 323 meV, and its mass is 21. With the band's anisotropy, the coupling is taken to add to the polaron's mass as α = 6.09 would in a round band. The bands' mixing, which is left out, would make the polaron heavier. By direction and band, the masses run from about 1.3 to 14 or more, so one mass stands for them only roughly. The polaron's binding and mass are unsure, since so strongly coupled a carrier may well trap itself and hop, which a large polaron's model doesn't describe. None of these numbers for the holes counts as a value, since in r²SCAN another valley at the zone-boundary point k = (0.5, 0, 0), or a flat stretch of the band, lies within 0.05 eV of their edge, and the model leaves that out.", "The remaining notes are on the crystal's structure and ground state.", "Learned potentials relaxed some other structures of this formula and put them higher, and DFT didn't calculate them, so one may still be lower."]}, "run_times": {"this_property": ["Our DFT code, r²SCAN DFPT Γ-point phonons, permittivity and Born charges with their ground state (20 atoms, 60 k-points, 144-point k-mesh for the field's response in a reduced basis): 17 min on 16 vCPUs (AMD EPYC).", "Our DFT code, r²SCAN single point with band energies, 2 runs (20 atoms, 36 k-points, bands at 105 k-points): 17 to 18 s each on 16 vCPUs (AMD EPYC).", "Our DFT code, r²SCAN single point with band energies, 6 runs (20 atoms, 36 k-points): from 10 s (bands at 5 k-points) to 18 s (bands at 15 k-points) on 4 vCPUs (AMD EPYC), summing to 83 s.", "Together these used 4.9 vCPU-hours."]}}